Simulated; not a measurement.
{"formula": "SiC", "space_group": "P3m1", "property": "infrared spectrum", "method": {"name": "r²SCAN, from the harmonic vibrations at Γ and the Born charges", "program": "dft", "known_error": "In our tests of r²SCAN on 200 measured infrared and Raman lines of 41 crystals, half of the frequencies were within 1.6% and nine in ten within 7%, soft ones worst, but no intensity was compared with a measurement."}, "notes": ["By symmetry, the optical modes are 35A1 + 35E, seen in both Raman and infrared spectra.", "Only a few kinds of bond are examined in naming a mode's motion, so it may also stretch others.", "The lines are at their harmonic, transverse frequencies. Stability away from Γ wasn't calculated. Intensities are areas, averaged over directions and for a mole of the formula as it's written. A relative one has the largest as 100. Brackets give the direction of the field that is absorbed. Only the main shares of the kinetic energy are given.", "The remaining notes are on the crystal's structure and ground state.", "The gap in r²SCAN is typically 20 to 30% too narrow, by our tests."], "values": {"infrared_active_lines": 70, "strongest_line_cm-1": 801, "its_intensity_km_per_mol": 1497, "total_intensity_km_per_mol": 2591, "highest_polar_longitudinal_frequency_cm-1": 978, "lines": [{"frequency_cm-1": 53, "symmetry": "E (⊥ c)", "relative_intensity": 0, "raman_active": true, "kinetic_energy": "Si 70%, C 30%"}, {"frequency_cm-1": 53, "symmetry": "E (⊥ c)", "relative_intensity": 0, "raman_active": true, "kinetic_energy": "Si 70%, C 30%"}, {"frequency_cm-1": 98, "symmetry": "A1 (∥ c)", "relative_intensity": 0, "raman_active": true, "kinetic_energy": "Si 70%, C 30%"}, {"frequency_cm-1": 98, "symmetry": "A1 (∥ c)", "relative_intensity": 0, "raman_active": true, "kinetic_energy": "Si 70%, C 30%"}, {"frequency_cm-1": 104, "symmetry": "E (⊥ c)", "relative_intensity": 0, "raman_active": true, "kinetic_energy": "Si 71%, C 29%"}, {"frequency_cm-1": 104, "symmetry": "E (⊥ c)", "relative_intensity": 0, "raman_active": true, "kinetic_energy": "Si 71%, C 29%"}, {"frequency_cm-1": 148, "symmetry": "E (⊥ c)", "relative_intensity": 0, "raman_active": true, "kinetic_energy": "Si 71%, C 29%"}, {"frequency_cm-1": 149, "symmetry": "E (⊥ c)", "relative_intensity": 0, "raman_active": true, "kinetic_energy": "Si 71%, C 29%"}, {"frequency_cm-1": 186, "symmetry": "E (⊥ c)", "relative_intensity": 0, "raman_active": true, "kinetic_energy": "Si 72%, C 28%"}, {"frequency_cm-1": 188, "symmetry": "E (⊥ c)", "relative_intensity": 0, "raman_active": true, "kinetic_energy": "Si 72%, C 28%"}, {"frequency_cm-1": 193, "symmetry": "A1 (∥ c)", "relative_intensity": 0, "raman_active": true, "kinetic_energy": "Si 71%, C 29%"}, {"frequency_cm-1": 194, "symmetry": "A1 (∥ c)", "relative_intensity": 0, "raman_active": true, "kinetic_energy": "Si 71%, C 29%"}, {"frequency_cm-1": 217, "symmetry": "E (⊥ c)", "relative_intensity": 0, "raman_active": true, "kinetic_energy": "Si 73%, C 27%"}, {"frequency_cm-1": 220, "symmetry": "E (⊥ c)", "relative_intensity": 0, "raman_active": true, "kinetic_energy": "Si 73%, C 27%"}, {"frequency_cm-1": 241, "symmetry": "E (⊥ c)", "relative_intensity": 0, "raman_active": true, "kinetic_energy": "Si 74%, C 26%"}, {"frequency_cm-1": 243, "symmetry": "E (⊥ c)", "relative_intensity": 0, "raman_active": true, "kinetic_energy": "Si 74%, C 26%"}, {"frequency_cm-1": 258, "symmetry": "E (⊥ c)", "relative_intensity": 0, "raman_active": true, "kinetic_energy": "Si 74%, C 26%"}, {"frequency_cm-1": 259, "symmetry": "E (⊥ c)", "relative_intensity": 0, "raman_active": true, "kinetic_energy": "Si 74%, C 26%"}, {"frequency_cm-1": 268, "symmetry": "E (⊥ c)", "relative_intensity": 0, "raman_active": true, "kinetic_energy": "Si 75%, C 25%"}, {"frequency_cm-1": 268, "symmetry": "E (⊥ c)", "relative_intensity": 0, "raman_active": true, "kinetic_energy": "Si 75%, C 25%"}, {"frequency_cm-1": 271, "symmetry": "E (⊥ c)", "relative_intensity": 0, "raman_active": true, "kinetic_energy": "Si 75%, C 25%"}, {"frequency_cm-1": 284, "symmetry": "A1 (∥ c)", "relative_intensity": 0, "raman_active": true, "kinetic_energy": "Si 72%, C 28%"}, {"frequency_cm-1": 285, "symmetry": "A1 (∥ c)", "relative_intensity": 0, "raman_active": true, "kinetic_energy": "Si 72%, C 28%"}, {"frequency_cm-1": 368, "symmetry": "A1 (∥ c)", "relative_intensity": 0, "raman_active": true, "kinetic_energy": "Si 74%, C 26%"}, {"frequency_cm-1": 370, "symmetry": "A1 (∥ c)", "relative_intensity": 0, "raman_active": true, "kinetic_energy": "Si 74%, C 26%"}, {"frequency_cm-1": 444, "symmetry": "A1 (∥ c)", "relative_intensity": 0, "raman_active": true, "kinetic_energy": "Si 78%, C 22%"}, {"frequency_cm-1": 447, "symmetry": "A1 (∥ c)", "relative_intensity": 0, "raman_active": true, "kinetic_energy": "Si 77%, C 23%"}, {"frequency_cm-1": 510, "symmetry": "A1 (∥ c)", "relative_intensity": 0, "raman_active": true, "kinetic_energy": "Si 82%, C 18%"}, {"frequency_cm-1": 513, "symmetry": "A1 (∥ c)", "relative_intensity": 0, "raman_active": true, "kinetic_energy": "Si 82%, C 18%"}, {"frequency_cm-1": 564, "symmetry": "A1 (∥ c)", "relative_intensity": 0, "raman_active": true, "kinetic_energy": "Si 89%"}, {"frequency_cm-1": 565, "symmetry": "A1 (∥ c)", "relative_intensity": 0, "raman_active": true, "kinetic_energy": "Si 89%"}, {"frequency_cm-1": 601, "symmetry": "A1 (∥ c)", "relative_intensity": 0, "raman_active": true, "kinetic_energy": "Si 96%"}, {"frequency_cm-1": 601, "symmetry": "A1 (∥ c)", "relative_intensity": 0, "raman_active": true, "kinetic_energy": "Si 96%"}, {"frequency_cm-1": 614, "symmetry": "A1 (∥ c)", "relative_intensity": 0, "raman_active": true, "kinetic_energy": "Si 100%"}, {"frequency_cm-1": 769, "symmetry": "E (⊥ c)", "relative_intensity": 0, "raman_active": true, "kinetic_energy": "C 75%, Si 25%", "motion": "stretches Si–C"}, {"frequency_cm-1": 770, "symmetry": "E (⊥ c)", "relative_intensity": 0, "raman_active": true, "kinetic_energy": "C 74%, Si 26%", "motion": "stretches Si–C"}, {"frequency_cm-1": 770, "symmetry": "E (⊥ c)", "relative_intensity": 0, "raman_active": true, "kinetic_energy": "C 74%, Si 26%", "motion": "stretches Si–C"}, {"frequency_cm-1": 772, "symmetry": "E (⊥ c)", "relative_intensity": 0, "raman_active": true, "kinetic_energy": "C 74%, Si 26%", "motion": "stretches Si–C"}, {"frequency_cm-1": 772, "symmetry": "E (⊥ c)", "relative_intensity": 0, "raman_active": true, "kinetic_energy": "C 74%, Si 26%", "motion": "stretches Si–C"}, {"frequency_cm-1": 774, "symmetry": "E (⊥ c)", "relative_intensity": 0, "raman_active": true, "kinetic_energy": "C 73%, Si 27%", "motion": "stretches Si–C"}, {"frequency_cm-1": 776, "symmetry": "E (⊥ c)", "relative_intensity": 0, "raman_active": true, "kinetic_energy": "C 73%, Si 27%", "motion": "stretches Si–C"}, {"frequency_cm-1": 778, "symmetry": "E (⊥ c)", "relative_intensity": 0, "raman_active": true, "kinetic_energy": "C 73%, Si 27%", "motion": "stretches Si–C"}, {"frequency_cm-1": 783, "symmetry": "E (⊥ c)", "relative_intensity": 0, "raman_active": true, "kinetic_energy": "C 73%, Si 27%", "motion": "stretches Si–C"}, {"frequency_cm-1": 787, "symmetry": "A1 (∥ c)", "relative_intensity": 60, "raman_active": true, "kinetic_energy": "C 70%, Si 30%", "motion": "stretches Si–C"}, {"frequency_cm-1": 787, "symmetry": "E (⊥ c)", "relative_intensity": 0, "raman_active": true, "kinetic_energy": "C 73%, Si 27%", "motion": "stretches Si–C"}, {"frequency_cm-1": 788, "symmetry": "E (⊥ c)", "relative_intensity": 0, "raman_active": true, "kinetic_energy": "C 73%, Si 27%", "motion": "stretches Si–C"}, {"frequency_cm-1": 792, "symmetry": "E (⊥ c)", "relative_intensity": 0, "raman_active": true, "kinetic_energy": "C 72%, Si 28%", "motion": "stretches Si–C"}, {"frequency_cm-1": 793, "symmetry": "E (⊥ c)", "relative_intensity": 0, "raman_active": true, "kinetic_energy": "C 72%, Si 28%", "motion": "stretches Si–C"}, {"frequency_cm-1": 796, "symmetry": "E (⊥ c)", "relative_intensity": 0, "raman_active": true, "kinetic_energy": "C 71%, Si 29%", "motion": "stretches Si–C"}, {"frequency_cm-1": 797, "symmetry": "E (⊥ c)", "relative_intensity": 0, "raman_active": true, "kinetic_energy": "C 71%, Si 29%", "motion": "stretches Si–C"}, {"frequency_cm-1": 799, "symmetry": "E (⊥ c)", "relative_intensity": 0, "raman_active": true, "kinetic_energy": "C 70%, Si 30%", "motion": "stretches Si–C"}, {"frequency_cm-1": 800, "symmetry": "E (⊥ c)", "relative_intensity": 13, "raman_active": true, "kinetic_energy": "C 70%, Si 30%", "motion": "stretches Si–C"}, {"frequency_cm-1": 801, "symmetry": "E (⊥ c)", "relative_intensity": 100, "raman_active": true, "kinetic_energy": "C 70%, Si 30%", "motion": "stretches Si–C"}, {"frequency_cm-1": 845, "symmetry": "A1 (∥ c)", "relative_intensity": 0, "raman_active": true, "kinetic_energy": "C 100%", "motion": "stretches Si–C"}, {"frequency_cm-1": 852, "symmetry": "A1 (∥ c)", "relative_intensity": 0, "raman_active": true, "kinetic_energy": "C 96%", "motion": "stretches Si–C"}, {"frequency_cm-1": 852, "symmetry": "A1 (∥ c)", "relative_intensity": 0, "raman_active": true, "kinetic_energy": "C 96%", "motion": "stretches Si–C"}, {"frequency_cm-1": 870, "symmetry": "A1 (∥ c)", "relative_intensity": 0, "raman_active": true, "kinetic_energy": "C 89%", "motion": "stretches Si–C"}, {"frequency_cm-1": 870, "symmetry": "A1 (∥ c)", "relative_intensity": 0, "raman_active": true, "kinetic_energy": "C 89%", "motion": "stretches Si–C"}, {"frequency_cm-1": 892, "symmetry": "A1 (∥ c)", "relative_intensity": 0, "raman_active": true, "kinetic_energy": "C 82%, Si 18%", "motion": "stretches Si–C"}, {"frequency_cm-1": 893, "symmetry": "A1 (∥ c)", "relative_intensity": 0, "raman_active": true, "kinetic_energy": "C 82%, Si 18%", "motion": "stretches Si–C"}, {"frequency_cm-1": 913, "symmetry": "A1 (∥ c)", "relative_intensity": 0, "raman_active": true, "kinetic_energy": "C 77%, Si 23%", "motion": "stretches Si–C"}, {"frequency_cm-1": 916, "symmetry": "A1 (∥ c)", "relative_intensity": 0, "raman_active": true, "kinetic_energy": "C 78%, Si 22%", "motion": "stretches Si–C"}, {"frequency_cm-1": 934, "symmetry": "A1 (∥ c)", "relative_intensity": 0, "raman_active": true, "kinetic_energy": "C 74%, Si 26%", "motion": "stretches Si–C"}, {"frequency_cm-1": 936, "symmetry": "A1 (∥ c)", "relative_intensity": 0, "raman_active": true, "kinetic_energy": "C 75%, Si 25%", "motion": "stretches Si–C"}, {"frequency_cm-1": 950, "symmetry": "A1 (∥ c)", "relative_intensity": 0, "raman_active": true, "kinetic_energy": "C 72%, Si 28%", "motion": "stretches Si–C"}, {"frequency_cm-1": 952, "symmetry": "A1 (∥ c)", "relative_intensity": 0, "raman_active": true, "kinetic_energy": "C 72%, Si 28%", "motion": "stretches Si–C"}, {"frequency_cm-1": 962, "symmetry": "A1 (∥ c)", "relative_intensity": 0, "raman_active": true, "kinetic_energy": "C 71%, Si 29%", "motion": "stretches Si–C"}, {"frequency_cm-1": 963, "symmetry": "A1 (∥ c)", "relative_intensity": 0, "raman_active": true, "kinetic_energy": "C 71%, Si 29%", "motion": "stretches Si–C"}, {"frequency_cm-1": 969, "symmetry": "A1 (∥ c)", "relative_intensity": 0, "raman_active": true, "kinetic_energy": "C 70%, Si 30%", "motion": "stretches Si–C"}, {"frequency_cm-1": 969, "symmetry": "A1 (∥ c)", "relative_intensity": 0, "raman_active": true, "kinetic_energy": "C 70%, Si 30%", "motion": "stretches Si–C"}]}, "measured": ["Measured on SiC (3C, F-43m): zone-centre LO phonon 972.7 cm⁻¹ (single crystal, 298 K, zero-pressure value of fit to pressure-dependent data, Raman scattering).", "Measured on SiC (cubic, F-43m): zone-centre LO phonon 972 cm⁻¹.", "Measured on SiC (phase not stated): zone-centre LO phonon 29.15 THz."], "structure": {"cell": {"a": 3.078, "c": 45.335}, "sites": [["Si", "1a", 0, 0, 0], ["Si", "1a", 0, 0, 0.1111], ["Si", "1a", 0, 0, 0.2223], ["Si", "1a", 0, 0, 0.3334], ["Si", "1a", 0, 0, 0.4445], ["Si", "1a", 0, 0, 0.5556], ["Si", "1a", 0, 0, 0.6668], ["Si", "1a", 0, 0, 0.7779], ["Si", "1b", "1/3", "2/3", 0.0556], ["Si", "1b", "1/3", "2/3", 0.2778], ["Si", "1b", "1/3", "2/3", 0.5001], ["Si", "1b", "1/3", "2/3", 0.7224], ["Si", "1b", "1/3", "2/3", 0.889], ["Si", "1c", "2/3", "1/3", 0.1667], ["Si", "1c", "2/3", "1/3", 0.389], ["Si", "1c", "2/3", "1/3", 0.6112], ["Si", "1c", "2/3", "1/3", 0.8334], ["Si", "1c", "2/3", "1/3", 0.9445], ["C", "1a", 0, 0, 0.0417], ["C", "1a", 0, 0, 0.1528], ["C", "1a", 0, 0, 0.2639], ["C", "1a", 0, 0, 0.375], ["C", "1a", 0, 0, 0.4862], ["C", "1a", 0, 0, 0.5973], ["C", "1a", 0, 0, 0.7084], ["C", "1a", 0, 0, 0.8196], ["C", "1b", "1/3", "2/3", 0.0974], ["C", "1b", "1/3", "2/3", 0.3196], ["C", "1b", "1/3", "2/3", 0.5419], ["C", "1b", "1/3", "2/3", 0.7641], ["C", "1b", "1/3", "2/3", 0.9308], ["C", "1c", "2/3", "1/3", 0.2085], ["C", "1c", "2/3", "1/3", 0.4308], ["C", "1c", "2/3", "1/3", 0.653], ["C", "1c", "2/3", "1/3", 0.8751], ["C", "1c", "2/3", "1/3", 0.9862]], "relaxed_in": "r²SCAN", "starting_structure": "a calculated one from the Materials Project"}, "ground_state": {"method": "r²SCAN", "program": "dft", "energy_above_hull_meV_per_atom": 0, "magnetic_order": "none"}, "notes_on_the_results": {"notes": ["The Born charges, as means over directions and each element's atoms, are 2.73 for Si and −2.73 for C."]}, "run_times": {"this_property": ["r²SCAN DFPT Γ-point phonons, permittivity and Born charges with their ground state (36 atoms, 64 k-points, further k-points of its own for the field's response): 85 s on 16 vCPUs (AMD EPYC)."]}}